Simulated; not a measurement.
{"material": "Si₀.₄₃₇₅Ge₀.₅₆₂₅/Si₀.₅₉₃₇₅Ge₀.₄₀₆₂₅ on Ge(001)", "family": "junctions of silicon, germanium and tin", "design": {"substrate": "Ge", "face": "001", "first": "Si0.4375Ge0.5625", "second": "Si0.59375Ge0.40625"}, "junction": "Si₀.₄₃₇₅Ge₀.₅₆₂₅/Si₀.₅₉₃₇₅Ge₀.₄₀₆₂₅ on Ge(001)", "substrate": "Ge", "face": "001", "method": "VASP. Each layer is strained to the substrate's lattice and relaxed in r²SCAN+rVV10. Its band edges are HSE06's, plus the shift that spin–orbit coupling gives the valence edge in r²SCAN. A superlattice of the two, relaxed in r²SCAN, lines them up. An alloy's conduction edge is the centre of its lowest unfolded valley. Its valence edge comes from the centre of its cell's three top levels, split again by the standard three-band formula, with its parents' calculated splitting under this strain and the cell's own strength of spin–orbit coupling.", "check_against_measurements": {"summary": "Against 19 measured junctions on (001), the barrier for holes missed by 0.10 eV on average, which passed narrowly. Most were measured by only one laboratory each, 17 have pure silicon as one side, and only three differ in tin, by up to 10%. The four barriers for electrons all join silicon to alloys with at most 35% germanium, so those in germanium-rich or tin alloys are unchecked, as are junctions of germanium with its tin alloys, the (110) face and the gaps.", "properties": {"barrier for holes": {"bar": "met", "least_change_taken_as_resolved": "0.2 eV"}, "barrier for electrons": {"bar": "missed, with only four measured junctions against the six needed, though those were 0.05 eV off on average", "least_change_taken_as_resolved": "0.2 eV"}}}, "limits": "The atoms are at rest and the interfaces abrupt. Each layer is taken as coherent and uniform, whether or not it could be grown so. This method's gaps are mostly too small, by up to about 0.3 eV in cubic III–V compounds, 0.5 in cubic II–VI ones and 0.9 in ZnO, so it can close a narrow gap that is really open. Against the centre of the top levels in cells of 256 atoms, in r²SCAN without spin–orbit coupling, an alloy's valence edge was mostly within 0.04 eV, but up to 0.12 too low in alloys of very unlike anions, whose highest, partly localised level lay up to 0.18 above it. The small cell also mixes the valleys, so the conduction edge can lie 0.3 eV above the cell's lowest level, and is then uncertain by about 0.1.", "definition": "A barrier is the step in energy that a carrier meets in passing from the first layer into the second, as the mean of the superlattice's two interfaces. For electrons it is the second layer's conduction edge less the first's, and for holes the first layer's valence edge less the second's.", "barriers_eV": {"HSE06": {"electrons": -0.156, "holes": 0.06}, "HSE06 with spin–orbit coupling": {"electrons": -0.156, "holes": 0.071}}, "alignment_as_calculated": "of type II, with electrons in the second layer and holes in the first, whose edges lie 0.54 eV apart, though its smaller barrier is near enough to zero for the method's error to change the type", "first_layer": {"material": "Si0.4375Ge0.5625", "cell": "one special quasirandom structure of 32 atoms", "unstrained_a_by_Vegards_law_A": 5.555, "mean_strain_in_plane_percent": 1.71, "strain_along_growth_axis_percent": -1.52, "mean_tensile_stress_in_plane_GPa": 2.9, "mean_bond_lengths_A": {"Ge–Ge": 2.457, "Si–Ge": 2.416, "Si–Si": 2.376}, "band_gap_eV": {"HSE06": 0.724, "HSE06 with spin–orbit coupling": 0.699}, "HSE06_valleys_above_conduction_edge_eV": {"Δ": [0.32, 0.32, 0.0], "X": [0.43, 0.44, 0.15], "L": [0.41, 0.43, 0.43, 0.4], "Γ": [1.2]}, "splitting_of_top_two_valence_bands_from_its_parents_under_this_strain_eV": 0.185, "small_cells_own_highest_level_above_the_valence_edge_eV": -0.004, "structure_before_relaxing": {"cell_A": [[7.99, 0.0, 0.0], [0.0, 7.99, 0.0], [0.0, 0.0, 10.934]], "symbols": ["Si", "Ge", "Ge", "Si", "Si", "Si", "Ge", "Si", "Ge", "Ge", "Si", "Si", "Ge", "Ge", "Si", "Ge", "Ge", "Si", "Ge", "Si", "Ge", "Si", "Ge", "Ge", "Ge", "Ge", "Si", "Ge", "Ge", "Si", "Si", "Ge"], "positions_A": [[0.0, 0.0, 0.683], [1.998, 0.0, 2.05], [1.998, 1.998, 3.417], [0.0, 1.998, 4.784], [0.0, 0.0, 6.151], [1.998, 0.0, 7.517], [1.998, 1.998, 8.884], [0.0, 1.998, 10.251], [0.0, 3.995, 0.683], [1.998, 3.995, 2.05], [1.998, 5.993, 3.417], [0.0, 5.993, 4.784], [0.0, 3.995, 6.151], [1.998, 3.995, 7.517], [1.998, 5.993, 8.884], [0.0, 5.993, 10.251], [3.995, 0.0, 0.683], [5.993, 0.0, 2.05], [5.993, 1.998, 3.417], [3.995, 1.998, 4.784], [3.995, 0.0, 6.151], [5.993, 0.0, 7.517], [5.993, 1.998, 8.884], [3.995, 1.998, 10.251], [3.995, 3.995, 0.683], [5.993, 3.995, 2.05], [5.993, 5.993, 3.417], [3.995, 5.993, 4.784], [3.995, 3.995, 6.151], [5.993, 3.995, 7.517], [5.993, 5.993, 8.884], [3.995, 5.993, 10.251]]}, "structure_after_relaxing": {"cell_A": [[7.99, 0.0, 0.0], [0.0, 7.99, 0.0], [0.0, 0.0, 10.941]], "symbols": ["Si", "Ge", "Ge", "Si", "Si", "Si", "Ge", "Si", "Ge", "Ge", "Si", "Si", "Ge", "Ge", "Si", "Ge", "Ge", "Si", "Ge", "Si", "Ge", "Si", "Ge", "Ge", "Ge", "Ge", "Si", "Ge", "Ge", "Si", "Si", "Ge"], "positions_A": [[-0.03, 0.013, 0.684], [1.964, -0.023, 2.058], [1.991, 1.989, 3.477], [-0.008, 1.966, 4.831], [-0.001, -0.014, 6.154], [1.965, -0.022, 7.505], [1.959, 1.958, 8.893], [-0.009, 1.964, 10.279], [-0.0, 3.979, 0.656], [1.984, 4.018, 2.086], [1.961, 6.002, 3.445], [-0.006, 6.027, 4.776], [-0.031, 4.01, 6.126], [1.984, 4.017, 7.532], [1.988, 6.03, 8.861], [-0.009, 6.027, 10.222], [4.026, -0.017, 0.711], [6.027, -0.022, 2.057], [6.001, 1.959, 3.448], [4.003, 1.985, 4.806], [3.995, 0.015, 6.182], [6.025, -0.023, 7.503], [6.032, 1.989, 8.862], [4.004, 1.985, 10.254], [3.995, 4.013, 0.684], [6.006, 4.019, 2.084], [6.031, 6.03, 3.418], [4.003, 6.006, 4.749], [4.025, 3.98, 6.154], [6.006, 4.017, 7.529], [6.002, 6.0, 8.833], [4.002, 6.007, 10.192]]}}, "second_layer": {"material": "Si0.59375Ge0.40625", "cell": "one special quasirandom structure of 32 atoms", "unstrained_a_by_Vegards_law_A": 5.521, "mean_strain_in_plane_percent": 2.34, "strain_along_growth_axis_percent": -1.98, "mean_tensile_stress_in_plane_GPa": 3.9, "mean_bond_lengths_A": {"Ge–Ge": 2.456, "Si–Ge": 2.421, "Si–Si": 2.381}, "band_gap_eV": {"HSE06": 0.627, "HSE06 with spin–orbit coupling": 0.614}, "HSE06_valleys_above_conduction_edge_eV": {"Δ": [0.42, 0.42, 0.0], "X": [0.5, 0.5, 0.16], "L": [0.63, 0.62, 0.63, 0.61], "Γ": [1.63]}, "splitting_of_top_two_valence_bands_from_its_parents_under_this_strain_eV": 0.264, "small_cells_own_highest_level_above_the_valence_edge_eV": -0.006, "structure_before_relaxing": {"cell_A": [[7.99, 0.0, 0.0], [0.0, 7.99, 0.0], [0.0, 0.0, 10.805]], "symbols": ["Ge", "Si", "Si", "Si", "Ge", "Ge", "Si", "Si", "Ge", "Si", "Si", "Si", "Si", "Si", "Si", "Ge", "Ge", "Si", "Ge", "Si", "Si", "Ge", "Ge", "Ge", "Si", "Si", "Si", "Ge", "Si", "Ge", "Ge", "Si"], "positions_A": [[0.0, 0.0, 0.675], [1.998, 0.0, 2.026], [1.998, 1.998, 3.377], [0.0, 1.998, 4.727], [0.0, 0.0, 6.078], [1.998, 0.0, 7.428], [1.998, 1.998, 8.779], [0.0, 1.998, 10.13], [0.0, 3.995, 0.675], [1.998, 3.995, 2.026], [1.998, 5.993, 3.377], [0.0, 5.993, 4.727], [0.0, 3.995, 6.078], [1.998, 3.995, 7.428], [1.998, 5.993, 8.779], [0.0, 5.993, 10.13], [3.995, 0.0, 0.675], [5.993, 0.0, 2.026], [5.993, 1.998, 3.377], [3.995, 1.998, 4.727], [3.995, 0.0, 6.078], [5.993, 0.0, 7.428], [5.993, 1.998, 8.779], [3.995, 1.998, 10.13], [3.995, 3.995, 0.675], [5.993, 3.995, 2.026], [5.993, 5.993, 3.377], [3.995, 5.993, 4.727], [3.995, 3.995, 6.078], [5.993, 3.995, 7.428], [5.993, 5.993, 8.779], [3.995, 5.993, 10.13]]}, "structure_after_relaxing": {"cell_A": [[7.99, 0.0, 0.0], [0.0, 7.99, 0.0], [0.0, 0.0, 10.824]], "symbols": ["Ge", "Si", "Si", "Si", "Ge", "Ge", "Si", "Si", "Ge", "Si", "Si", "Si", "Si", "Si", "Si", "Ge", "Ge", "Si", "Ge", "Si", "Si", "Ge", "Ge", "Ge", "Si", "Si", "Si", "Ge", "Si", "Ge", "Ge", "Si"], "positions_A": [[0.015, 0.026, 0.702], [1.993, 0.003, 2.087], [2.008, 2.005, 3.388], [0.033, 2.03, 4.718], [0.014, -0.007, 6.034], [2.025, 0.001, 7.461], [1.977, 2.03, 8.791], [0.03, 2.003, 10.143], [0.012, 3.969, 0.708], [2.023, 3.994, 2.061], [1.976, 5.986, 3.367], [0.009, 5.959, 4.696], [0.038, 4.001, 6.055], [1.995, 3.994, 7.431], [2.03, 5.959, 8.784], [0.034, 5.988, 10.135], [3.979, -0.032, 0.71], [5.997, -0.021, 2.054], [5.981, 2.009, 3.394], [3.961, 2.001, 4.747], [3.982, 0.026, 6.059], [5.966, 0.005, 7.408], [6.015, 2.007, 8.811], [3.964, 2.032, 10.172], [3.983, 4.025, 0.715], [5.968, 4.018, 2.029], [6.014, 5.982, 3.371], [3.987, 5.99, 4.725], [3.958, 3.969, 6.077], [5.996, 3.99, 7.378], [5.958, 5.982, 8.802], [3.961, 5.958, 10.164]]}}, "superlattice_before_relaxing": {"cell_A": [[7.99, 0.0, 0.0], [0.0, 7.99, 0.0], [0.0, 0.0, 32.646]], "symbols": ["Si", "Ge", "Ge", "Si", "Si", "Si", "Ge", "Si", "Ge", "Ge", "Si", "Si", "Ge", "Ge", "Si", "Ge", "Ge", "Si", "Ge", "Si", "Ge", "Si", "Ge", "Ge", "Ge", "Ge", "Si", "Ge", "Ge", "Si", "Si", "Ge", "Si", "Ge", "Ge", "Si", "Ge", "Ge", "Si", "Si", "Ge", "Si", "Ge", "Si", "Ge", "Ge", "Si", "Ge", "Ge", "Si", "Si", "Si", "Ge", "Ge", "Si", "Si", "Ge", "Si", "Si", "Si", "Si", "Si", "Si", "Ge", "Ge", "Si", "Ge", "Si", "Si", "Ge", "Ge", "Ge", "Si", "Si", "Si", "Ge", "Si", "Ge", "Ge", "Si", "Ge", "Si", "Si", "Si", "Ge", "Si", "Si", "Si", "Ge", "Si", "Ge", "Si", "Si", "Si", "Si", "Ge"], "positions_A": [[7.961, 0.013, 0.684], [1.964, 7.967, 2.058], [1.991, 1.989, 3.477], [7.983, 1.966, 4.831], [7.989, 7.977, 6.154], [1.965, 7.968, 7.505], [1.959, 1.958, 8.893], [7.981, 1.964, 10.279], [7.99, 3.979, 0.656], [1.984, 4.018, 2.086], [1.961, 6.002, 3.445], [7.984, 6.027, 4.776], [7.959, 4.01, 6.126], [1.984, 4.017, 7.532], [1.988, 6.03, 8.861], [7.982, 6.027, 10.222], [4.026, 7.973, 0.711], [6.027, 7.968, 2.057], [6.001, 1.959, 3.448], [4.003, 1.985, 4.806], [3.995, 0.015, 6.182], [6.025, 7.967, 7.503], [6.032, 1.989, 8.862], [4.004, 1.985, 10.254], [3.995, 4.013, 0.684], [6.006, 4.019, 2.084], [6.031, 6.03, 3.418], [4.003, 6.006, 4.749], [4.025, 3.98, 6.154], [6.006, 4.017, 7.529], [6.002, 6.0, 8.833], [4.002, 6.007, 10.192], [7.961, 0.013, 11.625], [1.964, 7.967, 12.998], [1.991, 1.989, 14.418], [7.983, 1.966, 15.772], [7.99, 3.979, 11.597], [1.984, 4.018, 13.026], [1.961, 6.002, 14.385], [7.984, 6.027, 15.717], [4.026, 7.973, 11.652], [6.027, 7.968, 12.998], [6.001, 1.959, 14.389], [4.003, 1.985, 15.747], [3.995, 4.013, 11.624], [6.006, 4.019, 13.025], [6.031, 6.03, 14.359], [4.003, 6.006, 15.69], [0.015, 0.026, 17.113], [1.993, 0.003, 18.498], [2.008, 2.005, 19.799], [0.033, 2.03, 21.129], [0.014, 7.983, 22.445], [2.025, 0.001, 23.872], [1.977, 2.03, 25.202], [0.03, 2.003, 26.554], [0.012, 3.969, 17.119], [2.023, 3.994, 18.472], [1.976, 5.986, 19.778], [0.009, 5.959, 21.107], [0.038, 4.001, 22.466], [1.995, 3.994, 23.842], [2.03, 5.959, 25.195], [0.034, 5.988, 26.546], [3.979, 7.959, 17.121], [5.997, 7.969, 18.465], [5.981, 2.009, 19.805], [3.961, 2.001, 21.158], [3.982, 0.026, 22.47], [5.966, 0.005, 23.819], [6.015, 2.007, 25.222], [3.964, 2.032, 26.583], [3.983, 4.025, 17.126], [5.968, 4.018, 18.44], [6.014, 5.982, 19.782], [3.987, 5.99, 21.136], [3.958, 3.969, 22.488], [5.996, 3.99, 23.789], [5.958, 5.982, 25.213], [3.961, 5.958, 26.575], [0.015, 0.026, 27.937], [1.993, 0.003, 29.321], [2.008, 2.005, 30.623], [0.033, 2.03, 31.952], [0.012, 3.969, 27.943], [2.023, 3.994, 29.296], [1.976, 5.986, 30.602], [0.009, 5.959, 31.931], [3.979, 7.959, 27.945], [5.997, 7.969, 29.288], [5.981, 2.009, 30.628], [3.961, 2.001, 31.981], [3.983, 4.025, 27.949], [5.968, 4.018, 29.263], [6.014, 5.982, 30.606], [3.987, 5.99, 31.959]]}, "superlattice_after_relaxing": {"cell_A": [[7.99, 0.0, 0.0], [0.0, 7.99, 0.0], [0.0, 0.0, 32.646]], "symbols": ["Si", "Ge", "Ge", "Si", "Si", "Si", "Ge", "Si", "Ge", "Ge", "Si", "Si", "Ge", "Ge", "Si", "Ge", "Ge", "Si", "Ge", "Si", "Ge", "Si", "Ge", "Ge", "Ge", "Ge", "Si", "Ge", "Ge", "Si", "Si", "Ge", "Si", "Ge", "Ge", "Si", "Ge", "Ge", "Si", "Si", "Ge", "Si", "Ge", "Si", "Ge", "Ge", "Si", "Ge", "Ge", "Si", "Si", "Si", "Ge", "Ge", "Si", "Si", "Ge", "Si", "Si", "Si", "Si", "Si", "Si", "Ge", "Ge", "Si", "Ge", "Si", "Si", "Ge", "Ge", "Ge", "Si", "Si", "Si", "Ge", "Si", "Ge", "Ge", "Si", "Ge", "Si", "Si", "Si", "Ge", "Si", "Si", "Si", "Ge", "Si", "Ge", "Si", "Si", "Si", "Si", "Ge"], "positions_A": [[7.968, -0.003, 0.657], [1.96, 7.967, 2.054], [1.983, 1.988, 3.478], [7.982, 1.965, 4.838], [7.988, 7.975, 6.155], [1.963, 7.968, 7.505], [1.957, 1.956, 8.896], [7.98, 1.961, 10.287], [7.991, 3.998, 0.644], [1.979, 4.019, 2.088], [1.962, 6.004, 3.443], [7.981, 6.03, 4.769], [7.957, 4.014, 6.124], [1.983, 4.02, 7.533], [1.987, 6.034, 8.863], [7.981, 6.031, 10.229], [4.019, 8.004, 0.7], [6.03, 7.975, 2.038], [6.009, 1.955, 3.446], [4.004, 1.984, 4.8], [3.996, 0.017, 6.181], [6.025, 7.968, 7.503], [6.033, 1.988, 8.865], [4.005, 1.983, 10.257], [3.993, 3.982, 0.691], [6.01, 4.013, 2.082], [6.029, 6.035, 3.403], [4.005, 6.01, 4.744], [4.027, 3.981, 6.151], [6.006, 4.018, 7.531], [6.002, 6.003, 8.834], [4.003, 6.011, 10.192], [7.957, 0.014, 11.643], [1.967, 7.968, 13.012], [2.0, 1.997, 14.426], [7.984, 1.995, 15.758], [7.989, 3.98, 11.602], [1.989, 4.021, 13.026], [1.965, 5.997, 14.393], [7.99, 5.997, 15.72], [4.029, 7.972, 11.663], [6.023, 7.967, 13.024], [5.991, 1.972, 14.402], [4.003, 2.011, 15.782], [3.995, 4.016, 11.62], [6.0, 4.022, 13.025], [6.026, 6.019, 14.38], [3.996, 5.98, 15.721], [0.0, -0.006, 17.108], [1.989, 0.001, 18.486], [1.999, 2.008, 19.784], [0.038, 2.032, 21.131], [0.017, 7.978, 22.44], [2.028, -0.001, 23.87], [1.979, 2.032, 25.198], [0.034, 2.004, 26.55], [-0.003, 4.002, 17.093], [2.022, 3.993, 18.441], [1.982, 5.981, 19.761], [0.014, 5.954, 21.096], [0.041, 4.002, 22.463], [1.997, 3.993, 23.838], [2.032, 5.955, 25.193], [0.037, 5.985, 26.546], [3.996, 8.004, 17.141], [6.002, 7.967, 18.485], [5.991, 2.012, 19.809], [3.957, 2.002, 21.143], [3.979, 0.027, 22.462], [5.965, 0.003, 23.815], [6.016, 2.008, 25.22], [3.963, 2.036, 26.586], [3.999, 3.983, 17.103], [5.968, 4.018, 18.439], [6.008, 5.977, 19.787], [3.982, 5.986, 21.134], [3.956, 3.965, 22.483], [5.996, 3.989, 23.783], [5.956, 5.978, 25.213], [3.958, 5.951, 26.58], [0.02, 0.029, 27.93], [1.996, 0.004, 29.321], [2.005, 1.991, 30.648], [0.017, 1.971, 31.968], [0.016, 3.966, 27.946], [2.013, 3.992, 29.324], [1.966, 5.999, 30.617], [-0.007, 6.019, 31.948], [3.975, 7.958, 27.937], [5.995, 7.97, 29.267], [5.982, 1.994, 30.622], [3.975, 1.993, 31.982], [3.98, 4.023, 27.97], [5.978, 4.015, 29.271], [6.025, 5.996, 30.589], [4.002, 5.997, 31.929]]}, "run_times": ["r²SCAN+rVV10 relaxation of a strained layer in VASP, 2 runs (32 atoms): 932 to 1,767 s each on 16 vCPUs (AMD EPYC).", "r²SCAN and HSE06 levels of a strained layer in VASP, 2 runs (32 atoms): 1,093 to 1,515 s each on 16 vCPUs (Intel Xeon).", "r²SCAN levels of a strained layer, without and with spin–orbit coupling, in VASP, 2 runs (32 atoms): 537 to 727 s each on 16 vCPUs (AMD EPYC).", "r²SCAN relaxation of the superlattice in VASP (96 atoms): 937 s on 60 vCPUs (Intel Xeon)."]}